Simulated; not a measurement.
{"formula": "V6AuSn", "space_group": "Amm2", "property": "altermagnetism and spin splitting", "method": {"name": "r²SCAN", "program": "dft", "known_error": "Its classing of a given order agreed with a second analysis for all 137 antiferromagnets in our tests, so it is as sure as the calculated order and structure."}, "notes": ["In the calculated order, spins are opposed in all of the V3–V4 pairs at 2.82 Å and in all of the V3–V3 pairs at 2.83 Å. An element's sites are numbered as they come in the structure. The real crystal's pattern can be another.", "The values leave out spin–orbit coupling.", "The remaining notes are on the crystal's structure and ground state.", "r²SCAN can give a metal moments that are too large, or that the real one lacks, and can choose the wrong order.", "r²SCAN's large moments on V made several metals' volumes over 5% too large in our tests."], "caution": "The crystal's structure or ground state is in some doubt; see the notes after the results.", "structure": {"cell": {"a": 4.425, "b": 5.919, "c": 9.284}, "sites": [["V", "2a", 0, 0, 0], ["V", "2b", 0.5, 0, 0.2587], ["V", "4d", 0, 0.2391, 0.2244], ["V", "4e", 0.5, 0.2427, 0.0358], ["Au", "2a", 0, 0, 0.4716], ["Sn", "2b", 0.5, 0, 0.7869]], "relaxed_in": "r²SCAN", "starting_structure": "a calculated one from the Alexandria database"}, "values": {"is_altermagnet": false, "largest_spin_moment_within_a_sphere_μB": 1.51}, "ground_state": {"method": "r²SCAN", "program": "dft", "energy_above_hull_meV_per_atom": 45, "magnetic_order": "antiferromagnetic"}, "notes_on_the_results": {"notes": ["It isn't an altermagnet, since a translation takes one spin's atoms to the other's, which makes the two spins' bands the same at every k-point. None of the orders that were searched is one.", "The remaining notes are on the crystal's structure and ground state.", "The crystal's relaxation moved far from the starting structure.", "Against the structure on which the magnetic orders were first compared, the lowest one's relaxation strains the crystal by up to 4.5% and shifts atoms by up to 0.20 Å."]}}